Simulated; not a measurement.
{"formula": "Cs2PdBi2", "space_group": "Cmcm", "property": "lattice thermal conductivity", "of": {"temperature_K": 600}, "method": {"name": "the phonons' Boltzmann equation with three-phonon, four-phonon and isotope scattering, and wave-like tunnelling between branches, on forces from r²SCAN+rVV10", "program": "The DFT code, phono3py 4.13 and FourPhonon 1.3, with our own scripts for the force constants", "known_error": "In our tests near 300 K, some in PBEsol, crystals that were too anharmonic for this method or had imaginary modes came out at 0.3 to 4 times the measured value."}, "notes": ["The crystal is taken as perfectly ordered, and any mixing of its elements on one kind of site, as in a solid solution, would usually lower the conductivity, and greatly if their masses differ widely.", "An element's sites are numbered in the order in which the structure lists them.", "Wavevectors q are in the reciprocal axes of the conventional cell. After ≡ comes the shortest equivalent one.", "The vibrations are calculated without spin–orbit coupling, which can shift them with such heavy atoms."], "caution": "Some of these results are doubtful; see the notes after them.", "values": {"conductivity_W_per_m_K": null}, "structure": {"cell": {"a": 7.584, "b": 15.172, "c": 6.929}, "sites": [["Cs", "4c", 0, 0.1933, 0.25], ["Cs", "4c", 0, 0.6081, 0.25], ["Pd", "4a", 0, 0, 0], ["Bi", "8g", 0.195, 0.8986, 0.25]], "relaxed_in": "r²SCAN+rVV10", "starting_structure": "a calculated one from the Materials Project"}, "ground_state": {"method": "r²SCAN+rVV10", "program": "dft", "energy_above_hull_meV_per_atom": 0, "magnetic_order": "none"}, "notes_on_the_results": {"notes": ["The conductivity isn't settled, since in displacements as large as thermal motion's at 600 K the cubic forces are 36.9% of the harmonic ones, and we trust force constants of the lattice at rest only up to 30%. The fitted force constants give no imaginary phonon.", "Its phonons' widths are on average 25.7% of their frequencies, counting none as over 100%, where we trust this perturbation theory only up to 8%. Without four-phonon scattering, whose calculated rates are unsure once they are so high, the mean width would be 12.0%. The solution itself came to 0.18 W/(m K), as a mean over directions. That and the figures below may be far off, and count as no values. In our tests, crystals that were too anharmonic mostly came out at 0.4 to 0.9 times their measured conductivities, but CuI at 4 times. The force constants were fitted to the forces in 128 randomly displaced supercells, with Born charges found by perturbation theory with r²SCAN.", "By direction, the solution came to 0.18 W/(m K) along a, 0.16 along b and 0.20 along c.", "The heat capacity is 1.04 MJ/(m³ K). In displacements as large as classical thermal motion's, the cubic forces are 37% of the harmonic ones. The strongest bonds set that figure, which says little of a loosely held atom. Over all the modes, most of which carry little heat, the phonons' widths are on average 25.7% of their frequencies, and would be 12.0% without four-phonon scattering. Four-phonon collisions make 36% of the scattering of those that carry the heat.", "Half of the heat is carried by phonons below 16 cm⁻¹, and nine tenths below 85, in a spectrum that reaches 194 and whose widest gap runs from 145 to 182. Half is carried by free paths of over 1.8 nm, in modes that hold 0.90% of the heat capacity. Half is carried by phonons that are faster than 1.0 km/s, and half by those that live longer than 1.7 ps. These medians follow whichever modes still carry the heat, so more scattering can raise them.", "By frequency, in steps of 20 cm⁻¹ from zero, the shares of the heat are 56, 13, 13, 7, 3, 2 and 6%, with 1% above 140. By branch, counted from the lowest at each wavevector, the first 6 carry 17, 21, 23, 2, 3 and 2%, and the other 24 together 32%.", "These are the 8 modes with the largest shares of the heat on this mesh of 990 wavevectors, each with its number of equivalent wavevectors, its frequency, speed and lifetime, and their joint share: branch 1 at q = (0, 1/5, 0), ×2, 5 cm⁻¹, 1.1 km/s, 82 ps, 4.8%; branch 2 at q = (0, 0, 1/11), ×2, 5 cm⁻¹, 1.2 km/s, 56 ps, 3.9%; branch 3 at q = (0, 1/5, 0), ×2, 9 cm⁻¹, 2.0 km/s, 15 ps, 2.9%; branch 3 at q = (0, 0, 1/11), ×2, 10 cm⁻¹, 2.3 km/s, 11 ps, 2.9%; branch 3 at q = (0, 1/5, 1/11), ×4, 14 cm⁻¹, 2.1 km/s, 7.4 ps, 2.9%; branch 3 at q = (1/9, 1/5, 1/11), ×8, 16 cm⁻¹, 1.8 km/s, 3.4 ps, 1.9%; branch 3 at q = (1/9, 0, 0), ×2, 9 cm⁻¹, 1.7 km/s, 11 ps, 1.8%; branch 2 at q = (0, 1/5, 0), ×2, 6 cm⁻¹, 1.3 km/s, 21 ps, 1.7%. The modes nearest Γ also stand for the longer waves that the mesh misses, so their shares, and those of the lowest frequencies, depend on the mesh. The four-phonon rates are sampled at random, so the lifetime and share of a mode that is scattered mostly that way can be far off.", "It would be 35% higher without four-phonon scattering, the same with one isotope of each element, and the same by relaxation times. Tunnelling between modes gives 60% of it, or 0.11 W/(m K), which is left out of the shares of the heat above. Our own correction for the longest sound waves, which phono3py's mesh samples poorly, gives 6% of the conductivity. In grains of 100 nm, whose walls scatter every phonon, it is 0.17 W/(m K), or 94% as much. That includes 0.11 W/(m K) of tunnelling, which was calculated again with the walls' scattering added to the modes' widths. Of the heat in those grains, tunnelling aside, half is carried below 19 cm⁻¹ and nine tenths below 88, and the lowest three branches carry 57%. With tunnelling, the conductivity within such a grain is 0.18 W/(m K) along a, 0.14 along b and 0.19 along c. Tunnelling isn't calculated again for the mean values without four-phonon scattering and with one isotope of each element, but is held at 0.11 W/(m K).", "By the fitted force constants, the lowest optical mode at Γ is 28 cm⁻¹, with 91% of its kinetic energy on Bi; and the lowest mode of the waves that double the cell, at the zone-boundary point q = (1, 0, 0) ≡ (0, 1, 0), is 4 cm⁻¹, with 44% of its kinetic energy on Cs (24% on Cs2 and 20% on Cs1), 41% on Bi and 14% on Pd. Under 40 cm⁻¹ the fit can be off by tens of cm⁻¹, and can hide a weak instability. A mode can be low because its atoms are heavy, so these shares needn't show which atom is held most loosely.", "At 600 K its phonons are strongly damped. Heat then also shifts their frequencies, which is left out, and can change the value by a third or more.", "In its harmonic spectrum, by frozen waves, a mode at Γ or on the zone's boundary is too soft, beside the calculation's noise, to be sure of its frequency or that it's real.", "The remaining notes are on the crystal's structure and ground state.", "Spin–orbit coupling narrows the gap in r²SCAN+rVV10 little, if at all. In our tests on such compounds of Pb, Bi or Po, that gap was typically 20 to 30% narrower than HSE06's, which may itself be too wide."]}, "run_times": {"this_property": ["Drawing of randomly displaced supercells: 2 s on 4 vCPUs (AMD EPYC).", "r²SCAN+rVV10 single point, 132 runs: from 8 s (30 atoms, 6 k-points) to 29 s (50 atoms, 9 k-points) on 16 vCPUs, summing to 36 min.", "r²SCAN DFPT permittivity and Born charges with their ground state (10 atoms, 72 k-points, 270-point k-mesh for the density and further k-points of its own for the field's response): 94 s on 16 vCPUs (AMD EPYC).", "phono3py and FourPhonon, phonon Boltzmann transport with three-phonon scattering and randomly sampled four-phonon processes, after a fit of force constants to given forces (10 atoms, 990 three-phonon q-points): 3.1 min on 16 vCPUs (AMD EPYC).", "Together these used 11 vCPU-hours."]}}